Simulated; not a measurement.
{"formula": "MgCrSi2O6", "space_group": "C2/c", "property": "refractive index and optical absorption", "method": {"name": "r²SCAN+U by independent particles, moved to HSE06's gap, without excitons, local fields, phonons or spin–orbit coupling", "program": "dft", "known_error": "We have no test on magnets, and in our tests on 54 other crystals with direct gaps over 1.2 eV, it missed the refractive index measured below the gap by 3% on average."}, "notes": ["In a magnet one shift for all transitions is crude, and those within an ion's own shell, which colour many such crystals, are missing.", "The onsets share the error of HSE06's gap. In our tests on 44 magnetic insulators of 3d metals, HSE06 missed the measured gap, mostly an edge of absorption, by 0.7 eV on average, and was usually too wide.", "The remaining notes are on the crystal's structure and ground state.", "In our tests on oxides, the gap in r²SCAN with a U missed measured ones by 0.5 eV on average, and was about as often too wide as too narrow.", "r²SCAN+U can choose the wrong magnetic order, or give one to a crystal that really has none."], "caution": "The crystal's structure or ground state is in some doubt; see the notes after the results.", "structure": {"cell": {"a": 9.527, "b": 9.254, "c": 4.958, "beta": 103.1}, "sites": [["Mg", "4e", 0, 0.2727, 0.25], ["Cr", "4e", 0, 0.9035, 0.25], ["Si", "8f", 0.202, 0.4108, 0.7881], ["O", "8f", 0.1189, 0.2767, 0.6289], ["O", "8f", 0.123, 0.1023, 0.1402], ["O", "8f", 0.1536, 0.4441, 1.0856]], "relaxed_in": "r²SCAN+U (U = 1 eV on Cr)", "starting_structure": "a calculated one from the Materials Project"}, "values": {"refractive_index_at_long_wavelengths": 1.7, "electronic_permittivity": 2.9, "refractive_index_at_589_nm": 1.72, "refractive_index_at_589_nm_by_polarisation": {"at 34° from a": 1.71, "along b": 1.73, "at 47° from c": 1.73}, "birefringence_at_long_wavelengths": 0.026, "birefringence_at_589_nm": 0.027, "abbe_number": 47, "onset_of_direct_absorption_at_1_per_μm_eV": 3.23, "onset_above_band_gap_eV": 0.07, "onset_of_direct_absorption_at_10_per_μm_eV": 6.97, "direct_absorption_at_589_nm_per_μm": 0, "efficiency_of_an_ideal_solar_cell_0.5_μm_thick_by_direct_absorption_percent": 1.8}, "ground_state": {"method": "r²SCAN+U", "program": "dft", "energy_above_hull_meV_per_atom": 80, "magnetic_order": "antiferromagnetic"}, "notes_on_the_results": {"notes": ["Every transition is moved up by 1.45 eV, which makes the least direct gap 3.16 eV, as in HSE06. That is also its band gap.", "The transition across r²SCAN+U's least direct gap is weak: its Kane energy 2|p|²/m is 0.01 eV, as a mean over polarisations. That is summed over the 2 transitions within about 0.03 eV of the lowest. No transition at that point up to 3.0 eV higher has a mean Kane energy of 1 eV.", "Some polarisation reaches 1 per μm at 3.18 eV, and each has done so by 4.72 eV. But they don't all reach it at once until 5.07 eV.", "Up to 10 eV, the mean ε₂, smoothed by 0.1 eV, has a peak of 0.19 at 3.4 eV.", "Sunlight (AM1.5G) offers 1.2 mA/cm² above the band gap of 3.16 eV, of which a film 500 nm thick on a mirror, with no reflection at its front, absorbs 0.7. With only the radiative loss of a perfect absorber with that gap, a film's efficiency would be 1.8%.", "The remaining notes are on the crystal's structure and ground state.", "The crystal's relaxation moved far from the starting structure.", "Another structure of this formula, one from the Materials Project in space group Pbca, lies 42 meV per atom below the crystal.", "The lowest calculated mixture of competing phases rests on the fitted energy of Cr, with which that metal's compounds are usually off by 0.1 eV for each of its atoms, and seldom by over 0.3. Alloys and other metal-rich compounds of Cr are left out in r²SCAN+U, and one of them might lower the mixture."]}, "run_times": {"this_property": ["HSE06 single point with band energies (40 atoms, 20 k-points, bands at 7 k-points, spin-polarised): 63 s on 16 vCPUs (AMD EPYC).", "r²SCAN+U single point with independent-particle optics (40 atoms, 96 k-points, 257 bands, k·p interpolation between the k-points, spin-polarised): 2.2 min on 16 vCPUs (AMD EPYC).", "r²SCAN+U single point with independent-particle optics (40 atoms, 96 k-points, 1 k-point for the optics, 73 empty bands, spin-polarised): 52 s on 16 vCPUs (AMD EPYC).", "Together these used 65 vCPU-minutes."]}}